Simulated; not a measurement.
{"formula": "Ba2Mg5Zn3", "space_group": "Ibam", "property": "Bader charges", "method": {"name": "r²SCAN, with Bader's analysis of the density", "program": "our DFT code", "known_error": "In our tests on over 100 crystals, our DFT code's and VASP's mean charges of an element differed by 0.01 e in the median, and by about 0.3 e at most, in perchlorates, where our DFT code's match a calculation with all the electrons."}, "notes": ["Sites are numbered by element in the order of the structure's list, and are given only where an element's atoms differ by 0.05 e or more.", "A Bader charge is not an oxidation state: in a salt it's usually smaller, and in an alloy it also counts how the atoms share the space.", "Our own script averages the atoms' charges, and gives any maximum of the density on a bond between two like atoms of a non-metal or metalloid to those atoms.", "Electrons between the atoms, as in an electride, count as an atom's unless the density has a maximum there."], "values": {"mean_charges_e": {"Ba": 1.14, "Mg": 0.75, "Zn": -2.01}, "charges_of_unlike_sites_e": {"Mg1": 1.23, "Mg2": 0.67, "Mg3": 0.59, "Zn1": -1.58, "Zn2": -2.23}, "mean_basin_volumes_Å3": {"Ba": 31.1, "Mg": 17.2, "Zn": 42.6}}, "structure": {"cell": {"a": 10.966, "b": 14.557, "c": 6.913}, "sites": [["Ba", "8j", 0.226, 0.3788, 0], ["Mg", "4a", 0, 0, 0.25], ["Mg", "8g", 0, 0.2154, 0.25], ["Mg", "8j", 0.1115, 0.6274, 0], ["Zn", "4b", 0.5, 0, 0.25], ["Zn", "8j", 0.1417, 0.1106, 0]], "relaxed_in": "r²SCAN", "starting_structure": "a calculated one from the Alexandria database"}, "ground_state": {"method": "r²SCAN", "program": "our DFT code", "energy_above_hull_meV_per_atom": 59, "magnetic_order": "none"}, "run_times": {"this_property": ["Our DFT code, r²SCAN single point with Bader charges (20 atoms, 192 k-points): 33 s on 16 vCPUs (Intel Xeon)."]}}